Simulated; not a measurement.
{"formula": "TbMnO3", "space_group": "Pnma", "property": "phonon spectrum", "method": {"name": "harmonic phonons by finite displacements in r²SCAN+U", "program": "Our DFT code for the forces and phonopy 4.13 for the interpolation, with our own scripts for the force constants and sums", "known_error": "In our tests of r²SCAN on magnetic insulators, mostly with a U, the highest optical frequency at Γ, without any longitudinal shift, was typically 1% from the measured one and at worst 35% (17 crystals), and the entropy, which lacks the spins' part, up to 22% too low (4)."}, "notes": ["The force constants are from frozen waves at 8 distinct wavevectors, on a superlattice that is at least 10 Å across.", "The LO–TO splitting is from Born charges and ε∞ found by perturbation theory in our DFT code with PBEsol+U, on the crystal as relaxed in PBEsol+U, with a U of 3.9 eV on Mn, so the longitudinal modes and the highest frequency are less sure than the rest.", "The optical frequencies at Γ are without the shift of the longitudinal modes.", "The sums over the modes are given whether or not the crystal survives to each temperature, and leave out anharmonicity, thermal expansion and the spins' part.", "The sums also lack the part of the 4f electrons that are held in the core.", "An instability between the calculated wavevectors could be missed, as could a weak one to a uniform strain.", "The Debye temperature is that of a Debye spectrum with the same mean frequency, and can lie far from the usual one, which rests on the sound waves.", "The dispersion's lines are in the reciprocal axes of the conventional cell, and run from Γ up to the wave that doubles the primitive cell. A point with * is interpolated, which is least sure for the lowest branches, and can make a real mode imaginary. At ζ = 0 the longitudinal modes have their shift for that direction.", "Wavevectors q are in the reciprocal axes of the conventional cell.", "Our tests of these vibrations against measurement had no crystal with a partly filled 4f shell in the core.", "The remaining notes are on the crystal's structure and ground state.", "Tb is calculated as trivalent, with its 4f electrons held in the core, so their moment and levels are left out. Its PAW file is pslibrary's, regenerated with an added f projector that was set by agreement with VASP.", "Tb's filled 4f level can really lie above the anions' bands, and narrow the gap greatly.", "In our tests on oxides, the gap in r²SCAN with a U missed measured ones by 0.5 eV on average, and was about as often too wide as too narrow.", "r²SCAN+U can choose the wrong magnetic order, or give one to a crystal that really has none."], "structure": {"cell": {"a": 5.844, "b": 7.405, "c": 5.286}, "sites": [["Tb", "4c", 0.0831, 0.25, 0.4817], ["Mn", "4a", 0, 0, 0], ["O", "4c", 0.4632, 0.25, 0.6119], ["O", "8d", 0.1743, 0.5534, 0.7029]], "relaxed_in": "r²SCAN+U (U = 1.7 eV on Mn)", "starting_structure": "a measured one from the Crystallography Open Database"}, "values": {"has_imaginary_modes": false, "highest_frequency_cm-1": 667, "optical_frequencies_at_gamma_cm-1": [85, 100, 114, 114, 120, 135, 140, 156, 166, 166, 169, 182, 182, 201, 204, 229, 258, 264, 273, 282, 284, 285, 310, 318, 321, 322, 326, 329, 330, 337, 337, 341, 359, 360, 372, 382, 391, 407, 448, 462, 466, 469, 481, 502, 506, 521, 525, 528, 533, 538, 566, 571, 571, 579, 581, 594, 624], "highest_longitudinal_frequency_at_gamma_cm-1": 667, "frequencies_at_zone_boundary_cm-1": {"q = (0, 1/2, 0)": [71, 71, 77, 77, 104, 104, 116, 116, 127, 127, 140, 140, 181, 181, 192, 192, 218, 218, 235, 235, 266, 266, 271, 271, 296, 296, 318, 318, 322, 322, 329, 329, 340, 340, 368, 368, 370, 370, 420, 420, 442, 442, 462, 462, 484, 484, 499, 499, 504, 504, 534, 534, 549, 549, 556, 556, 602, 602, 659, 659], "q = (1/2, 0, 1/2)": [74, 74, 97, 97, 104, 104, 107, 107, 119, 119, 160, 160, 170, 170, 193, 193, 208, 208, 238, 238, 260, 260, 265, 265, 277, 277, 301, 301, 323, 323, 357, 357, 358, 358, 363, 363, 401, 401, 405, 405, 416, 416, 426, 426, 454, 454, 527, 527, 538, 538, 541, 541, 568, 568, 578, 578, 596, 596, 605, 605], "q = (1/2, 0, 0)": [75, 75, 84, 84, 114, 114, 116, 116, 126, 126, 135, 135, 164, 164, 202, 202, 219, 219, 232, 232, 245, 245, 283, 283, 309, 309, 311, 311, 320, 320, 341, 341, 345, 345, 358, 358, 393, 393, 413, 413, 443, 443, 460, 460, 477, 477, 502, 502, 509, 509, 543, 543, 553, 553, 574, 574, 601, 601, 620, 620], "q = (1/2, 1/2, 0)": [77, 77, 77, 77, 99, 99, 99, 99, 141, 141, 141, 141, 208, 208, 208, 208, 219, 219, 219, 219, 253, 253, 253, 253, 301, 301, 301, 301, 330, 330, 330, 330, 379, 379, 379, 379, 406, 406, 406, 406, 434, 434, 434, 434, 497, 497, 497, 497, 514, 514, 514, 514, 549, 549, 549, 549, 629, 629, 629, 629], "q = (0, 0, 1/2)": [83, 83, 89, 89, 92, 92, 115, 115, 123, 123, 148, 148, 175, 175, 209, 209, 212, 212, 244, 244, 246, 246, 256, 256, 291, 291, 308, 308, 313, 313, 322, 322, 362, 362, 372, 372, 381, 381, 412, 412, 434, 434, 438, 438, 459, 459, 513, 513, 516, 516, 544, 544, 558, 558, 573, 573, 625, 625, 633, 633], "q = (1/2, 1/2, 1/2)": [84, 84, 84, 84, 99, 99, 99, 99, 136, 136, 136, 136, 197, 197, 197, 197, 239, 239, 239, 239, 251, 251, 251, 251, 276, 276, 276, 276, 332, 332, 332, 332, 387, 387, 387, 387, 398, 398, 398, 398, 425, 425, 425, 425, 474, 474, 474, 474, 528, 528, 528, 528, 578, 578, 578, 578, 613, 613, 613, 613], "q = (0, 1/2, 1/2)": [88, 88, 97, 97, 104, 104, 108, 108, 113, 113, 123, 123, 214, 214, 217, 217, 219, 219, 228, 228, 243, 243, 258, 258, 262, 262, 306, 306, 316, 316, 334, 334, 350, 350, 363, 363, 416, 416, 417, 417, 427, 427, 455, 455, 478, 478, 480, 480, 516, 516, 521, 521, 547, 547, 577, 577, 636, 636, 637, 637]}, "dispersion_cm-1": {"(ζ, 0, 0)": {"ζ = 0": [0, 0, 0, 85, 100, 114, 114, 120, 135, 140, 156, 166, 166, 169, 182, 183, 201, 207, 229, 264, 273, 282, 284, 285, 294, 310, 318, 321, 322, 326, 329, 333, 337, 337, 341, 359, 372, 382, 391, 407, 444, 448, 462, 466, 469, 481, 502, 506, 525, 528, 533, 538, 544, 566, 571, 579, 581, 594, 608, 624], "ζ = 1/4*": [44, 50, 74, 88, 93, 115, 115, 124, 127, 133, 138, 155, 166, 166, 195, 202, 202, 209, 224, 256, 261, 265, 286, 293, 296, 299, 313, 317, 322, 329, 336, 336, 339, 345, 350, 359, 375, 394, 399, 412, 442, 443, 457, 470, 471, 486, 494, 516, 516, 524, 528, 536, 545, 568, 571, 578, 587, 605, 607, 625], "ζ = 1/2": [75, 75, 84, 84, 114, 114, 116, 116, 126, 126, 135, 135, 164, 164, 202, 202, 219, 219, 232, 232, 245, 245, 283, 283, 309, 309, 311, 311, 320, 320, 341, 341, 345, 345, 358, 358, 393, 393, 413, 413, 443, 443, 460, 460, 477, 477, 502, 502, 509, 509, 543, 543, 553, 553, 574, 574, 601, 601, 620, 620]}, "(0, ζ, 0)": {"ζ = 0": [0, 0, 0, 85, 100, 114, 114, 120, 135, 140, 156, 166, 169, 178, 183, 199, 201, 204, 229, 258, 264, 273, 282, 284, 285, 310, 318, 321, 322, 326, 329, 330, 337, 338, 341, 359, 360, 382, 391, 407, 448, 457, 462, 466, 469, 481, 501, 506, 521, 525, 528, 533, 538, 566, 571, 571, 581, 594, 624, 667], "ζ = 1/4*": [38, 41, 67, 88, 101, 104, 109, 123, 130, 132, 148, 156, 178, 182, 182, 201, 205, 211, 227, 253, 266, 269, 272, 288, 291, 294, 311, 319, 323, 324, 326, 337, 338, 345, 350, 361, 375, 378, 399, 404, 449, 459, 462, 462, 470, 485, 502, 505, 512, 514, 527, 538, 538, 557, 562, 563, 595, 598, 640, 667], "ζ = 1/2": [71, 71, 77, 77, 104, 104, 116, 116, 127, 127, 140, 140, 181, 181, 192, 192, 218, 218, 235, 235, 266, 266, 271, 271, 296, 296, 318, 318, 322, 322, 329, 329, 340, 340, 368, 368, 370, 370, 420, 420, 442, 442, 462, 462, 484, 484, 499, 499, 504, 504, 534, 534, 549, 549, 556, 556, 602, 602, 659, 659]}, "(0, 0, ζ)": {"ζ = 0": [0, 0, 0, 85, 100, 114, 114, 120, 135, 140, 156, 166, 166, 169, 182, 198, 201, 204, 258, 264, 268, 273, 282, 284, 285, 312, 318, 321, 322, 326, 330, 337, 337, 341, 342, 359, 360, 372, 382, 391, 422, 448, 462, 466, 481, 501, 506, 514, 521, 528, 528, 533, 538, 571, 571, 579, 581, 594, 624, 649], "ζ = 1/4*": [47, 50, 88, 91, 98, 106, 112, 115, 128, 132, 134, 160, 167, 179, 191, 198, 212, 215, 247, 253, 254, 267, 270, 277, 280, 310, 311, 312, 314, 314, 320, 328, 353, 356, 366, 370, 373, 374, 385, 394, 431, 438, 447, 471, 472, 481, 495, 514, 529, 530, 534, 535, 542, 563, 571, 577, 606, 606, 630, 646], "ζ = 1/2": [83, 83, 89, 89, 92, 92, 115, 115, 123, 123, 148, 148, 175, 175, 209, 209, 212, 212, 244, 244, 246, 246, 256, 256, 291, 291, 308, 308, 313, 313, 322, 322, 362, 362, 372, 372, 381, 381, 412, 412, 434, 434, 438, 438, 459, 459, 513, 513, 516, 516, 544, 544, 558, 558, 573, 573, 625, 625, 633, 633]}}, "density_of_states": {"bin_width_cm-1": 40, "percent_of_modes": [0, 3, 11, 6, 5, 7, 8, 7, 8, 7, 7, 6, 5, 9, 4, 5, 1]}, "mean_frequency_cm-1": 335, "mean_frequency_by_element_cm-1": {"Tb": 134, "Mn": 290, "O": 416}, "debye_temperature_of_the_mean_frequency_K": 642, "widest_gap_cm-1": 0, "zero_point_energy_meV_per_atom": 62.3, "vibrational_free_energy_meV_per_atom": {"50 K": 62, "100 K": 61, "200 K": 51, "298 K": 35, "600 K": -54, "1000 K": -227}, "vibrational_entropy_J_per_K_mol_atoms": {"50 K": 1.3, "100 K": 4.8, "200 K": 12.8, "298 K": 19.9, "600 K": 35.2, "1000 K": 47.4}, "isochoric_heat_capacity_J_per_K_mol_atoms": {"50 K": 2.9, "100 K": 7.8, "200 K": 15.7, "298 K": 19.7, "600 K": 23.4, "1000 K": 24.4}, "isochoric_specific_heat_at_298_K_J_per_g_K": 0.375, "mean_on_site_force_constant_N_per_m": {"Tb": 219, "Mn": 334, "O": 179}, "rms_displacement_along_one_axis_at_298_K_Å": {"Tb": 0.066, "Mn": 0.063, "O": 0.075}, "rms_displacement_along_one_axis_at_0_K_Å": {"Tb": 0.031, "Mn": 0.037, "O": 0.054}, "rms_displacement_by_axis_at_298_K_Å": {"Tb": {"a": 0.063, "b": 0.067, "c": 0.068}, "Mn": {"a": 0.069, "b": 0.058, "c": 0.06}, "O": {"a": 0.078, "b": 0.074, "c": 0.073}}}, "measured": ["Measured: highest zone-centre phonon 612.2 cm⁻¹ (powder, polarized micro-Raman at room temperature).", "Measured: highest zone-centre phonon 644.4 cm⁻¹ (orthorhombic perovskite, single crystal, 300 K, far-infrared reflectivity)."], "ground_state": {"method": "r²SCAN+U", "program": "our DFT code", "energy_above_hull_meV_per_atom": 0, "magnetic_order_without_4f_moments": "ferromagnetic"}, "notes_on_the_results": {"notes": ["The zone's boundary is listed only where a wave doubles the cell. The softest mode there has 72% of its kinetic energy on Tb, 15% on Mn and 13% on O, and moves the atoms mostly along c. Tb moves furthest.", "The spectrum has no gap wider than 6 cm⁻¹.", "The forces are those of its calculated ferromagnetic order at 0 K.", "The remaining notes are on the crystal's structure and ground state.", "The gap depends on the magnetic order: on the k-points of the final runs in r²SCAN+U, an order with opposed spins at +4.1 meV per Mn has a gap about 0.9 eV wider than the given order's."]}, "run_times": {"this_property": ["Our DFT code, r²SCAN+U single point, 81 runs (spin-polarised): from 28 s (20 atoms, 256 k-points) to 4.8 min (40 atoms, 128 k-points) on 16 vCPUs, summing to 3.0 h.", "Our DFT code, PBEsol+U single point, 5 runs (20 atoms, spin-polarised): from 12 s (24 k-points, light settings) to 57 s (160 k-points) on 4 vCPUs (AMD EPYC), summing to 2.3 min.", "Our DFT code, PBEsol+U single point (20 atoms, 192 k-points, spin-polarised): 20 s on 16 vCPUs (AMD EPYC).", "Our DFT code, PBEsol+U search for the lowest filling of the orbitals, 2 runs (20 atoms, 18 k-points, spin-polarised, light settings): 11 to 15 s each on 4 vCPUs (AMD EPYC).", "Our DFT code, PBEsol+U relaxation (20 atoms, 90 k-points, spin-polarised, 6 steps): 66 s on 16 vCPUs (AMD EPYC).", "Our DFT code, PBEsol+U single point with band energies, 3 runs (20 atoms, 160 k-points, spin-polarised): from 19 s (bands at 7 k-points) to 38 s (bands at 127 k-points) on 16 vCPUs (AMD EPYC), summing to 77 s.", "Our DFT code, PBEsol+U DFPT permittivity and Born charges with their ground state (20 atoms, 160 k-points, 640-point k-mesh for the field's response in a reduced basis, spin-polarised): 9.8 min on 16 vCPUs (AMD EPYC).", "phonopy, phonon spectrum and thermal properties from given force constants (20 atoms): 8 s on 4 vCPUs (Intel Xeon).", "phonopy, phonon density of states from given force constants (20 atoms): 3 s on 4 vCPUs (Intel Xeon).", "phonopy, phonon dispersion from given force constants (20 atoms): 1 s on 4 vCPUs (Intel Xeon).", "Together these used 52 vCPU-hours."]}}